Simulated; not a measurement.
{"formula": "CsRbSr2As2", "space_group": "P4mm", "property": "effective masses", "method": {"name": "r²SCAN+rVV10 without spin–orbit coupling or phonons, as the bare bands' conductivity masses, averaged over each edge's carriers at 300 K", "program": "The DFT code and BoltzTraP2 26.3.1", "known_error": "In our tests against HSE06 with spin–orbit coupling, r²SCAN's mean masses were 8% off for the electrons of 12 semiconductors and 13% off for the holes of nine, which were mostly too light."}, "notes": ["A carrier's mass is the harmonic mean over directions.", "The distance to the next band is the least at one k-point, among the states within 0.1 eV of the edge.", "The remaining notes are on the crystal's structure and ground state.", "The gap in r²SCAN+rVV10 is typically 20 to 30% too narrow, by our tests."], "structure": {"cell": {"a": 5.421, "c": 8.104}, "sites": [["Cs", "1a", 0, 0, 0], ["Rb", "1b", 0.5, 0.5, 0.2414], ["Sr", "2c", 0.5, 0, 0.6229], ["As", "1a", 0, 0, 0.4348], ["As", "1b", 0.5, 0.5, 0.8131]], "relaxed_in": "r²SCAN+rVV10", "starting_structure": "a calculated one from the Open Quantum Materials Database"}, "values": {"electron_mass_mₑ": 0.26, "electron_masses_by_direction_mₑ": {"in the ab plane": 0.24, "along c": 0.33}, "electron_density_of_states_mass_mₑ": 0.26, "effective_density_of_conduction_states_at_300_K_per_cm3": 3.3e+18, "conduction_bottom_at": "Γ", "distance_to_the_next_conduction_band_eV": 0.63, "hole_mass_mₑ": 0.88, "hole_masses_by_direction_mₑ": {"in the ab plane": 1.3, "along c": 0.53}, "hole_density_of_states_mass_mₑ": 0.91, "effective_density_of_valence_states_at_300_K_per_cm3": 2.2e+19, "valence_top_at": "M", "distance_to_the_next_valence_band_eV": 0.11}, "ground_state": {"method": "r²SCAN+rVV10", "program": "dft", "energy_above_hull_meV_per_atom": 16, "magnetic_order": "none"}, "run_times": {"this_property": ["r²SCAN+rVV10 single point with band energies, 3 runs (6 atoms, 36 k-points): from 10 s (bands at 32 k-points) to 14 s (bands at 64 k-points) on 4 vCPUs (AMD EPYC), summing to 36 s.", "r²SCAN+rVV10 single point with band energies, 3 runs (6 atoms, 36 k-points): from 8 s (bands at 114 k-points) to 11 s (bands at 320 k-points) on 16 vCPUs (AMD EPYC), summing to 29 s.", "BoltzTraP2, band interpolation and Boltzmann transport (6 atoms, 5 bands, 279 irreducible k-points): 10 s on 4 vCPUs (Intel Xeon).", "Together these used 11 vCPU-minutes."]}}